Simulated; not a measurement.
{"material": "amorphous SiO₂/largely crystalline HfO₂ with an oxide layer of 75% Sn and 25% Li", "family": "dipole layers between amorphous silica and largely crystalline hafnia", "design": {"dopant": "Sn", "codopant": "Li", "share": 25}, "added_cations_1e14_per_cm2": {"Li": 1.81, "Sn": 5.44}, "method": "Learned potentials made this structure. NEP89 quenched the two films, and PET-MAD relaxed them, and then, with every mass set to 25 u, melted the middle of the stack at 5000 K, held it at 3200 K for 4.5 ps, cooled it to 1400 K in 9 ps and then to 100 K, and relaxed it. r²SCAN at 500 eV (PAW, Γ point, dipole correction) then relaxed it for up to 12 steps, towards 0.12 eV/Å. Atoms tagged 0 stayed where the potentials put them, and those tagged 2 moved as one body. The undoped stacks' and crystalline oxides' values were calculated beforehand in the DFT code, with the same PAW files. A threshold shift is the vacuum step of a blank, which is the same stack with a layer of HfO₂, less this stack's.", "check_against_measurements": "This method missed its check: for six elements, differences between mean shifts were 0.32 V off, where 0.25 was allowed and predicting no change gives 0.44. That supports a large change's direction, and not its size. The other quantities are unchecked. No measured shift was compared for Li. No measured shift was compared for Sn.", "limits": "There is no silicon channel, gate metal or fixed charge, and the layer was put at the interface by hand. The potentials have no explicit long-range electrostatics. PET-MAD's energies favour large dipoles more than r²SCAN's do, so it probably exaggerates differences between layers. The slab's free faces can set its gap. The melt's height is fixed by an assumed volume for each oxide, which the added thickness mostly repeats.", "note": "This is one small glass. Its step scatters from glass to glass by 0.6 to 1.2 V, depending on the layer, so only the mean of many is a prediction. A state's shares are as the DFT code divides it among the atoms, and another division would give other shares.", "zero_of_the_shifts": "The blank only adds HfO₂ to HfO₂, which should shift nothing, yet its vacuum step lies 0.26 ± 0.05 V from that of the stack with no layer, for an unknown cause. So the zero of these shifts is unsure by about that much, and those from the blank were mostly more negative than the measured ones.", "threshold_shift_of_all_cells_V": {"mean": -0.307, "standard_error": 0.076, "cells": 122, "mean_from_the_stack_with_no_layer": -0.059}, "r2SCAN": {"vacuum_step_hafnia_less_silica_eV": -1.859, "slab_gap_eV": 2.926, "highest_filled_state_shares": {"O": 0.96, "Si": 0.0, "Hf": 0.02, "Li": 0.0, "Sn": 0.02}, "lowest_empty_state_shares": {"O": 0.6, "Si": 0.01, "Hf": 0.07, "Li": 0.0, "Sn": 0.32}, "threshold_shift_V": -0.069, "largest_force_left_eV_per_angstrom": 1.421, "dopants": {"Li": {"effective_coordination_number": 2.91, "oxygen_bond_angstrom": 1.968, "share_of_its_oxygens_on_Si": 0.86, "share_of_its_oxygens_on_Hf": 0.43}, "Sn": {"effective_coordination_number": 5.18, "oxygen_bond_angstrom": 2.038, "share_of_its_oxygens_on_Si": 0.16, "share_of_its_oxygens_on_Hf": 0.8}}, "Si_O_Si_bridges": 45, "oxygens_on_one_Si": 7, "O_O_bonds": 0}, "structure_from_the_learned_potentials": {"cell_angstrom": [10.5, 10.5, 29.0], "elements": "O O O O Si O O Si Si Si O O Si O O O O Si Si O O O O O Si Si O Si O O O O O Si Si Si O Si Si Si Si O O O O O O Si O O O O O O O O O O Si Si Si O O Si O O Si O O O Si O O O O O Hf O O Hf O O O O Hf O O O O O O O Hf O Hf O Hf O O Hf O O Hf Hf Hf Hf O Hf Hf O O Hf O O Hf O O O O O O Hf Hf O Hf O O O O O Hf Hf Hf O O Hf O Hf O O Hf O O O Li Sn O O O O O O O Sn Sn Sn O O Li O Sn O Sn O O", "tags": "101101000001100010010001011001010111111110001101100101011110111010010001211112222122122111112211122211121112211212122121211121121212222212211222111111111111111111111", "positions_angstrom": [[2.37, 6.538, 10.793], [8.428, 9.501, 7.578], [1.298, 2.514, 9.725], [0.069, 5.909, 16.305], [6.46, 1.243, 6.101], [6.432, 4.962, 12.855], [7.334, 5.438, 5.818], [0.918, 10.482, 6.615], [5.293, 10.36, 8.346], [8.407, 6.592, 6.276], [3.147, 2.494, 6.184], [8.075, 4.356, 16.163], [7.095, 8.238, 11.343], [2.041, 4.934, 6.154], [6.105, 4.55, 8.068], [6.341, 0.931, 7.694], [4.955, 10.26, 9.943], [0.314, 2.493, 8.428], [7.405, 8.448, 8.273], [1.541, 10.475, 10.342], [0.814, 1.424, 7.338], [8.409, 8.034, 5.446], [5.873, 8.886, 7.885], [4.83, 4.901, 10.503], [0.693, 5.272, 7.022], [4.741, 10.012, 11.622], [5.448, 1.182, 11.875], [3.574, 0.929, 6.229], [9.287, 2.164, 8.821], [5.247, 2.584, 9.579], [3.861, 0.274, 7.705], [4.144, 6.105, 12.63], [2.281, 0.068, 5.717], [0.574, 9.519, 9.407], [3.074, 7.258, 12.119], [10.321, 5.21, 12.33], [8.203, 2.587, 17.949], [1.031, 6.536, 9.879], [9.02, 1.099, 10.026], [7.52, 3.759, 12.705], [2.894, 1.181, 13.475], [7.872, 6.982, 7.769], [10.147, 10.115, 5.667], [5.003, 0.852, 5.431], [6.207, 9.349, 12.147], [0.462, 8.037, 9.98], [0.218, 3.897, 7.687], [6.23, 1.936, 10.695], [2.066, 1.874, 12.194], [9.927, 5.966, 6.251], [1.153, 6.205, 8.25], [6.234, 6.901, 11.131], [7.592, 0.254, 5.441], [10.149, 6.431, 13.471], [3.555, 4.084, 8.195], [7.449, 0.934, 10.243], [3.84, 8.54, 11.516], [7.125, 3.156, 11.272], [1.121, 1.441, 10.95], [6.264, 4.364, 6.436], [5.452, 5.69, 11.783], [9.635, 10.185, 9.605], [10.497, 5.586, 10.754], [4.898, 4.13, 9.108], [1.149, 4.616, 13.053], [6.743, 2.852, 5.986], [3.355, 4.049, 6.569], [10.01, 1.514, 11.294], [0.94, 9.397, 7.819], [4.732, 4.597, 5.881], [8.635, 9.6, 5.968], [7.528, 8.616, 9.85], [4.591, 9.656, 21.753], [8.551, 0.704, 19.836], [8.42, 7.932, 12.159], [2.836, 4.398, 19.852], [6.96, 2.829, 19.572], [7.36, 0.91, 23.513], [2.062, 9.654, 21.547], [0.82, 2.656, 23.136], [7.36, 7.912, 23.525], [5.805, 6.094, 17.893], [7.36, 4.405, 23.519], [4.917, 4.41, 23.562], [9.47, 4.475, 17.85], [4.916, 7.904, 23.564], [4.595, 2.658, 21.748], [8.406, 7.913, 19.964], [5.945, 9.77, 17.779], [0.284, 5.538, 18.862], [7.417, 2.68, 13.9], [0.664, 10.354, 17.454], [6.065, 2.657, 23.142], [9.838, 9.656, 21.756], [3.984, 3.419, 15.876], [3.078, 6.56, 17.747], [7.504, 2.286, 15.878], [4.918, 0.909, 23.564], [7.311, 6.165, 21.564], [6.064, 9.656, 23.145], [5.521, 7.782, 16.106], [3.709, 2.44, 14.128], [9.826, 1.154, 18.291], [0.815, 6.157, 23.138], [2.056, 2.6, 19.365], [1.895, 9.718, 19.28], [3.284, 0.945, 19.831], [3.477, 7.907, 22.033], [6.059, 6.158, 23.145], [3.216, 2.384, 17.632], [0.755, 8.077, 18.841], [8.724, 7.908, 22.046], [8.361, 6.361, 17.783], [7.31, 9.658, 21.56], [7.053, 6.174, 19.49], [4.594, 6.159, 21.745], [10.172, 4.41, 23.566], [6.982, 0.346, 15.151], [2.113, 7.91, 23.511], [5.98, 1.062, 19.529], [9.84, 6.16, 21.752], [2.017, 6.254, 19.37], [7.264, 9.524, 19.464], [3.15, 8.009, 19.903], [3.48, 4.408, 22.03], [0.346, 2.933, 18.212], [8.5, 4.44, 19.758], [2.067, 2.659, 21.547], [3.401, 9.698, 17.865], [2.113, 4.404, 23.504], [4.543, 7.828, 18.038], [3.482, 0.907, 22.03], [8.728, 4.409, 22.045], [10.173, 0.908, 23.565], [9.842, 2.66, 21.752], [0.818, 9.654, 23.137], [9.563, 10.071, 13.864], [8.73, 0.908, 22.042], [2.113, 0.905, 23.501], [5.45, 4.598, 15.474], [0.232, 0.02, 15.433], [2.064, 6.163, 21.551], [10.171, 7.905, 23.569], [7.315, 2.663, 21.558], [2.786, 3.796, 12.841], [4.583, 0.866, 18.105], [2.573, 4.677, 15.479], [0.045, 8.432, 15.605], [5.887, 7.939, 19.607], [9.397, 1.37, 16.148], [9.019, 4.312, 12.544], [0.778, 0.919, 19.722], [5.638, 2.128, 16.781], [6.736, 5.938, 16.125], [9.287, 8.154, 13.874], [9.944, 7.625, 17.406], [1.843, 0.702, 14.598], [5.932, 4.408, 19.759], [6.763, 0.634, 13.28], [2.129, 7.394, 13.459], [6.958, 9.185, 16.119], [3.729, 10.453, 12.908], [1.328, 5.957, 14.695], [7.9, 7.542, 15.231], [8.485, 9.239, 17.586]]}, "structure_after_r2SCAN": {"cell_angstrom": [10.5, 10.5, 29.0], "elements": "O O O O Si O O Si Si Si O O Si O O O O Si Si O O O O O Si Si O Si O O O O O Si Si Si O Si Si Si Si O O O O O O Si O O O O O O O O O O Si Si Si O O Si O O Si O O O Si O O O O O Hf O O Hf O O O O Hf O O O O O O O Hf O Hf O Hf O O Hf O O Hf Hf Hf Hf O Hf Hf O O Hf O O Hf O O O O O O Hf Hf O Hf O O O O O Hf Hf Hf O O Hf O Hf O O Hf O O O Li Sn O O O O O O O Sn Sn Sn O O Li O Sn O Sn O O", "tags": "101101000001100010010001011001010111111110001101100101011110111010010001211112222122122111112211122211121112211212122121211121121212222212211222111111111111111111111", "positions_angstrom": [[2.38, 6.657, 10.776], [8.428, 9.501, 7.578], [1.312, 2.512, 9.704], [-0.186, 5.746, 15.654], [6.46, 1.243, 6.101], [6.519, 5.166, 12.646], [7.334, 5.438, 5.818], [0.918, 10.482, 6.615], [5.293, 10.36, 8.346], [8.407, 6.592, 6.276], [3.147, 2.494, 6.184], [7.76, 4.633, 15.825], [7.043, 8.258, 11.267], [2.041, 4.934, 6.154], [6.105, 4.55, 8.068], [6.341, 0.931, 7.694], [5.006, 10.336, 9.943], [0.314, 2.493, 8.428], [7.405, 8.448, 8.273], [1.542, 10.446, 10.319], [0.814, 1.424, 7.338], [8.409, 8.034, 5.446], [5.873, 8.886, 7.885], [4.763, 4.896, 10.499], [0.693, 5.272, 7.022], [4.785, 10.113, 11.62], [5.495, 1.28, 11.857], [3.574, 0.929, 6.229], [9.287, 2.164, 8.821], [5.223, 2.584, 9.547], [3.861, 0.274, 7.705], [4.194, 6.276, 12.562], [2.281, 0.068, 5.717], [0.558, 9.506, 9.392], [3.108, 7.41, 12.07], [10.407, 5.281, 12.186], [8.163, 2.934, 17.559], [1.058, 6.571, 9.836], [9.034, 1.106, 10.022], [7.566, 3.941, 12.476], [2.846, 1.202, 13.413], [7.872, 6.982, 7.769], [10.147, 10.115, 5.667], [5.003, 0.852, 5.431], [6.233, 9.397, 12.124], [0.406, 8.032, 9.968], [0.218, 3.897, 7.687], [6.255, 2.001, 10.644], [2.103, 1.868, 12.086], [9.927, 5.966, 6.251], [1.153, 6.205, 8.25], [6.078, 7.034, 10.876], [7.592, 0.254, 5.441], [10.354, 6.658, 13.117], [3.555, 4.084, 8.195], [7.476, 0.963, 10.298], [3.824, 8.701, 11.454], [7.152, 3.294, 11.068], [1.127, 1.415, 10.892], [6.264, 4.364, 6.436], [5.424, 5.818, 11.652], [9.638, 10.198, 9.594], [10.57, 5.515, 10.596], [4.898, 4.13, 9.108], [1.23, 4.686, 12.915], [6.743, 2.852, 5.986], [3.355, 4.049, 6.569], [10.032, 1.512, 11.287], [0.94, 9.397, 7.819], [4.732, 4.597, 5.881], [8.635, 9.6, 5.968], [7.577, 8.695, 9.834], [4.507, 10.054, 21.332], [8.466, 1.106, 19.439], [8.275, 7.758, 12.11], [2.658, 4.851, 19.397], [6.879, 3.164, 19.147], [7.276, 1.308, 23.092], [1.978, 10.052, 21.126], [0.736, 3.054, 22.714], [7.276, 8.31, 23.104], [5.503, 6.424, 17.518], [7.275, 4.803, 23.098], [4.832, 4.808, 23.141], [9.318, 4.864, 17.283], [4.832, 8.302, 23.143], [4.511, 3.056, 21.327], [8.391, 8.306, 19.473], [5.749, 10.107, 17.383], [0.02, 6.201, 18.288], [7.416, 2.838, 13.627], [0.475, 10.608, 17.232], [5.981, 3.055, 22.721], [9.754, 10.054, 21.335], [3.922, 3.655, 15.612], [2.777, 7.104, 17.271], [7.427, 2.504, 15.586], [4.834, 1.307, 23.143], [7.227, 6.563, 21.143], [5.979, 10.054, 22.724], [5.285, 8.125, 15.708], [3.566, 2.529, 14.021], [9.771, 1.593, 17.954], [0.73, 6.555, 22.717], [1.96, 3.026, 18.966], [1.784, 10.147, 18.934], [3.221, 1.337, 19.474], [3.393, 8.304, 21.612], [5.975, 6.555, 22.724], [3.107, 2.664, 17.304], [0.634, 8.534, 18.808], [8.64, 8.306, 21.626], [8.087, 6.659, 17.388], [7.225, 10.056, 21.139], [6.825, 6.436, 19.085], [4.51, 6.557, 21.324], [10.088, 4.808, 23.145], [6.787, 0.651, 14.88], [2.029, 8.308, 23.09], [5.916, 1.351, 19.186], [9.756, 6.558, 21.331], [1.848, 6.708, 18.94], [7.077, 9.937, 19.041], [3.116, 8.347, 19.494], [3.396, 4.806, 21.609], [0.248, 3.408, 17.883], [8.335, 4.808, 19.382], [1.982, 3.057, 21.126], [3.238, 10.093, 17.485], [2.029, 4.802, 23.083], [4.36, 8.223, 17.639], [3.398, 1.305, 21.609], [8.644, 4.807, 21.624], [10.089, 1.306, 23.144], [9.758, 3.058, 21.331], [0.734, 10.052, 22.716], [9.292, 10.041, 13.768], [8.646, 1.306, 21.621], [2.029, 1.303, 23.08], [5.223, 4.925, 15.028], [0.043, 0.08, 15.241], [1.98, 6.561, 21.13], [10.087, 8.303, 23.148], [7.231, 3.06, 21.137], [2.724, 3.743, 12.442], [4.474, 1.197, 17.78], [2.457, 4.862, 15.551], [-0.19, 8.496, 15.628], [5.823, 8.299, 19.184], [9.321, 1.598, 15.819], [9.088, 4.434, 12.454], [0.715, 1.371, 19.364], [5.588, 2.516, 16.598], [6.456, 6.227, 15.758], [9.199, 8.098, 13.784], [9.635, 8.013, 17.563], [1.699, 0.672, 14.409], [5.764, 4.692, 19.318], [7.013, 0.71, 13.03], [2.24, 7.572, 13.454], [6.777, 9.443, 15.724], [3.814, 10.533, 12.951], [1.38, 6.075, 14.507], [7.627, 7.73, 14.931], [8.241, 9.587, 17.23]]}, "run_times": ["melt and quench of 2 cells with the learned potential PET-MAD, 64 runs (165 atoms): 2,043 to 7,352 s each on 4 vCPUs (AMD EPYC, Intel Xeon).", "r²SCAN relaxation, 126 runs (165 atoms): 115 to 735 s each on 16 vCPUs (AMD EPYC, Intel Xeon).", "HSE06 single point, 3 runs (165 atoms): 440 to 572 s each on 16 vCPUs (AMD EPYC)."]}